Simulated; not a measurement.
{"formula": "ZrTaNb2Co2", "space_group": "Fmm2", "property": "Bader charges", "method": {"name": "r²SCAN, with Bader's analysis of the density", "program": "our DFT code", "known_error": "In our tests on over 100 crystals, our DFT code's and VASP's mean charges of an element differed by 0.01 e in the median, and by about 0.3 e at most, in perchlorates, where our DFT code's match a calculation with all the electrons."}, "notes": ["A Bader charge is not an oxidation state: in a salt it's usually smaller, and in an alloy it also counts how the atoms share the space.", "Our own script averages the atoms' charges, and gives any maximum of the density on a bond between two like atoms of a non-metal or metalloid to those atoms.", "Electrons between the atoms, as in an electride, count as an atom's unless the density has a maximum there.", "The values leave out spin–orbit coupling.", "The remaining notes are on the crystal's structure and ground state.", "r²SCAN puts the magnetic metals Cr, Fe and Co too low in energy beside many of their compounds, so one that has been made can seem unstable, most of all where that element is among its competing phases."], "values": {"mean_charges_e": {"Zr": 1.21, "Ta": 0.31, "Nb": 0.54, "Co": -1.3}, "mean_basin_volumes_Å3": {"Zr": 14.2, "Ta": 18.2, "Nb": 16.6, "Co": 15.1}}, "structure": {"cell": {"a": 5.105, "b": 8.624, "c": 8.699}, "sites": [["Zr", "4a", 0, 0, 0], ["Ta", "4a", 0, 0, 0.3268], ["Nb", "8c", 0, 0.1608, 0.6598], ["Co", "8b", 0.25, 0.25, 0.4065]], "relaxed_in": "r²SCAN", "starting_structure": "a calculated one, made by putting other elements into a structure from the Materials Project or the Crystallography Open Database and relaxing it with the learned potential PET-OMat"}, "ground_state": {"method": "r²SCAN", "program": "our DFT code", "energy_above_hull_meV_per_atom": 81, "magnetic_order": "none"}, "run_times": {"this_property": ["Our DFT code, r²SCAN single point with Bader charges (6 atoms, 10×10×10 k-mesh): 50 s on 4 vCPUs (AMD EPYC)."]}}